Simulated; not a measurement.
{"formula": "Fe5Co2Ni3", "space_group": "C2/m", "property": "orbital make-up of the electronic states", "method": {"name": "r²SCAN, with Löwdin's projections of the states", "program": "our DFT code", "known_error": "In our tests on 61 crystals, our DFT code and VASP agreed within 0.05 eV on a centre and 1 point on a share nine times in ten, but another choice of orbitals often changes a share by 10 to 60% of itself, and typically moves a centre by 0.1 eV, or by 0.3 for an early metal's d and 0.7 for a metal's p."}, "notes": ["Our DFT code projects the states on free atoms' orbitals, made orthogonal by Löwdin's method, and our own script averages over energy, so counts and shares are approximate.", "A shell's centre is the mean energy of the middle 80% of its filled states, over all its element's atoms, and its marks are the means around their 10% and 90% points. Its count includes its share of the bonds, so a formally empty shell has one too.", "Energies are from the Fermi level, and states are counted down to −12 eV. A shell may have gaps between its marks, so its centre is a mean and needn't be a level. Weight in a distant band can pull a mark far out, and the centre too.", "Densities of states are of both spins, and are converged to about 5%, except beside narrow peaks and in dips. Those at the Fermi level are averaged over about 0.1 eV, so beside a steep edge they take in its tail.", "The rest of the states lies in shells that aren't named, such as most elements' outer s, or in no orbital, as between the atoms. Most metals' empty p shells aren't projected on, so their neighbours' counts and shares take in part of that weight.", "The remaining notes are on the crystal's structure and ground state.", "r²SCAN puts the magnetic metals Cr, Fe and Co too low in energy beside many of their compounds, so one that has been made can seem unstable, most of all where that element is among its competing phases.", "r²SCAN can give a metal moments that are too large, or that the real one lacks, and can choose the wrong order."], "values": {"filled_shells": {"Fe 3d": {"electrons_per_atom": 6.7, "centre_eV": -3.38, "lower_mark_eV": -5.3, "upper_mark_eV": -1.3}, "Co 3d": {"electrons_per_atom": 7.8, "centre_eV": -2.82, "lower_mark_eV": -5.0, "upper_mark_eV": -1.4}, "Ni 3d": {"electrons_per_atom": 8.8, "centre_eV": -2.72, "lower_mark_eV": -4.6, "upper_mark_eV": -1.4}}, "states_at_the_fermi_level_per_eV_per_atom": 0.58, "mean_states_per_eV_per_atom_in_ranges_from_the_fermi_level": {"−1.5 to 0 eV": 0.62, "−0.3 to 0 eV": 0.6, "0 to 0.3 eV": 0.71, "0 to 1.5 eV": 0.98}, "shares_at_the_fermi_level_percent": {"Fe 3d": 53, "Ni 3d": 22, "Co 3d": 8, "the rest": 17}, "states_at_the_fermi_level_per_eV_per_atom_of_its_element": {"Fe 3d": 0.61, "Co 3d": 0.24, "Ni 3d": 0.43}}, "structure": {"cell": {"a": 7.426, "b": 3.798, "c": 8.165, "beta": 98.16}, "sites": [["Fe", "2a", 0, 0, 0], ["Fe", "4i", 0.2113, 0, 0.5934], ["Fe", "4i", 0.3795, 0, 0.2032], ["Co", "4i", 0.3124, 0, 0.8991], ["Ni", "2d", 0, 0.5, 0.5], ["Ni", "4i", 0.075, 0, 0.2986]], "relaxed_in": "r²SCAN", "starting_structure": "a calculated one from the Alexandria database"}, "ground_state": {"method": "r²SCAN", "program": "our DFT code", "energy_above_hull_meV_per_atom": 67, "magnetic_order": "ferromagnetic"}, "notes_on_the_results": {"notes": ["Within 1.5 eV of the Fermi level the density of states, per eV and atom and averaged over about 0.1 eV, is highest (1.50) at the upper end of that range. Within 1.5 eV of the Fermi level it is lowest (0.42) at −0.60 eV."]}, "run_times": {"this_property": ["Our DFT code, r²SCAN single point with density of states (10 atoms, 605 k-points, 2,888-point k-mesh for the density of states, spin-polarised): 80 s on 16 vCPUs (AMD EPYC)."]}}